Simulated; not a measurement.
{"subject": "Diffusion of Ru along the Σ11 (113)[1-10] symmetric tilt boundary of Al (fcc)", "series": ["Solutes and the host's own atoms diffusing along the Σ11 (113)[1-10] symmetric tilt boundary of Al (fcc), in which the moving element changes", "Diffusion of Ru along grain boundaries of Al (fcc), in which the boundary changes", "Diffusion of Ru along the Σ11 (113)[1-10] symmetric tilt boundary of metals, in which the host changes"], "method": "Plane-wave PAW r²SCAN, at a cutoff of 450 eV, with no spin–orbit coupling, zero-point energy, tunnelling or entropy. The periodic cell has 154 sites and one defect, 9.4 Å from its images. Its size is fixed, as are the atoms at its second boundary, 13.4 Å away. The perfect crystal's cell has 108 sites, and meshes that are about as dense. A learned potential proposed the defect's forms and the hops between them, some of several atoms at once, within about 4.5 Å of the boundary. An optimiser of ours then relaxed on r²SCAN's forces the forms that might be lowest, and the forms and saddles of the lowest routes, aiming at 0.03 eV/Å, on 4 k-points and with a Gaussian smearing of 0.25 eV. Those runs had no spin. It passed by those of the host's hops that the potential, corrected by the case's DFT results, put about 0.3 eV or more under their route's top. Hops in which atoms pass from site to site in a ring round the cell were left out. Each relaxed hop was traced from end to end, in steps that move no atom by more than about 1 Å, so a short one may have no points but its ends and its top. No frequencies were calculated. Each energy is a single point on 24 k-points, with a search for lower electronic states, extrapolated from a smearing of 0.15 eV. There the program solves a few k-points and interpolates to the rest, and the search's trials take a coarser mesh. The other methods are such single points on r²SCAN's deciding structures, on 24 k-points, scaled to their own volume of Al: PBEsol (360 eV, lengths × 1.0048) and RPBE (360 eV, lengths × 1.0177). Lengths, charges and moments are r²SCAN's. A route is a chain of hops that carries Ru on without end, at least partly along the named direction, and its migration barrier is its highest point over that defect's lowest form. A guest and its vacancy or extra atom travel together, within about half the cell's width, so routes on which they part are left out. Each activation energy counts from the lowest state in its own cell, so where the boundary binds the mover it can have a higher one than the crystal and still carry more. An activation energy adds the cost of forming that defect from the lowest state of Ru in the same cell, with the host's atoms taken from or given to the perfect crystal.", "known_errors": "In random cases without a gap, a second search, twice as hard and on another potential, changed the easiest direction's value by 0.03 eV on average (2% of the mean value), and by over 0.1 eV in 4 of 32, and the other direction's by 0.02 eV on average (1% of the mean value), and by over 0.1 eV in 3 of 32. In tests, mostly of metals' grain boundaries, a new search in a cell of about twice the area changed the easiest direction's value by 0.15 eV on average (8% of the mean value), and by over 0.1 eV in 7 of 12, and the other direction's by 0.13 eV on average (6% of the mean value), and by over 0.1 eV in 3 of 11. One ordered boundary or interface at 0 K isn't a real one, which is more disordered and has many routes.", "lab_check": "This sort missed its lab check, of activation energies in metals. Differences between guests in one metal were off by 0.41 eV, or 148% of their measured size. Differences between metals' self-diffusion were off by 0.50 eV, or 54% of their measured size. Most guests' measurements are of the triple product, which includes segregation, and were compared with the route's top over the guest in the perfect crystal. The median of three of our higher-energy boundaries stood for a polycrystal. Each was taken in its easiest direction, though a real polycrystal needs the harder ones too.", "clean_boundary": {"method": "r²SCAN", "crystal": "fcc", "sigma": 11, "disorientation_deg": 50.48, "energy_J_m2": 0.238, "excess_volume_A": 0.19, "work_of_separation_J_m2": 1.95, "roomiest_hole_radius_A": 2.15, "roomiest_hole_radius_in_the_bulk_A": 2.0, "repeat_in_coincidence_cells": 1, "found_by": "A search of 2,033 trials on interatomic potentials, ranked by the learned PET-MAD, varied the grains' slide, the boundary's number of atoms and its repeat, at the crystal's composition. r²SCAN relaxed the lowest candidates, and this is the lowest of those that ended soundly, or the simplest that ties with it."}, "doubts": ["Some of these results are doubtful; see the notes after them."], "in_the_perfect_crystal": [{"defect": "Ru on a site", "searched": {"PET-MAD": {"starts": 5, "forms": 1}, "r²SCAN": {"forms": 1}}, "forms": [{"form": "A", "Ru": {"neighbours_A": {"Al": [2.75, 2.75, 2.75, 2.75, 2.75, 2.75, 2.75, 2.75, 2.75, 2.75, 2.75, 2.75]}, "next_atom_beyond_those_A": 4.02, "Voronoi_volume_A3": 14.7, "from_the_nearest_Al_site_A": 0.0}, "over_the_lowest_form_eV": {"r²SCAN": 0.0}}], "lowest_form_over_the_lowest_state_of_Ru_here_eV": {"r²SCAN": 0.0, "PBEsol": 0.0, "RPBE": 0.0}}, {"defect": "Ru in place of Al, with one Al vacancy", "searched": {"PET-MAD": {"starts": 20, "forms": 5, "paths": 9}, "r²SCAN": {"forms": 4, "paths": 1}}, "forms": [{"form": "A", "Ru": {"neighbours_A": {"Al": [2.74, 2.74, 2.74, 2.74, 2.75, 2.75, 2.76, 2.76, 2.76, 2.76, 2.77, 2.78]}, "next_atom_beyond_those_A": 4.01, "Voronoi_volume_A3": 14.8, "from_the_nearest_Al_site_A": 0.03}, "emptiest_Al_site_before_it_was_emptied": {"neighbours_A": {"Al": [2.82, 2.82, 2.82, 2.82, 2.82, 2.82, 2.82, 2.82, 2.82, 2.82, 2.82, 2.82]}, "next_atom_beyond_those_A": 3.99, "Voronoi_volume_A3": 15.9}, "nearest_atom_to_that_site_now_A": 2.78, "Ru_to_that_A": 5.62, "over_the_lowest_form_eV": {"r²SCAN": 0.0}}, {"form": "B", "Ru": {"neighbours_A": {"Al": [2.71, 2.72, 2.72, 2.73, 2.75, 2.75, 2.76, 2.76, 2.78, 2.78, 2.78, 2.79]}, "next_atom_beyond_those_A": 4.01, "Voronoi_volume_A3": 14.7, "from_the_nearest_Al_site_A": 0.06}, "emptiest_Al_site_before_it_was_emptied": {"neighbours_A": {"Al": [2.82, 2.82, 2.82, 2.82, 2.82, 2.82, 2.82, 2.82, 2.82, 2.82, 2.82, 2.82]}, "next_atom_beyond_those_A": 3.99, "Voronoi_volume_A3": 15.9}, "nearest_atom_to_that_site_now_A": 2.73, "Ru_to_that_A": 3.93, "over_the_lowest_form_eV": {"r²SCAN": 0.05}}, {"form": "C", "Ru": {"neighbours_A": {"Al": [2.64, 2.68, 2.68, 2.69, 2.69, 2.73, 2.73, 2.73, 2.74, 2.75, 2.76]}, "next_atom_beyond_those_A": 3.93, "Voronoi_volume_A3": 14.9, "from_the_nearest_Al_site_A": 0.15}, "emptiest_Al_site_before_it_was_emptied": {"neighbours_A": {"Al": [2.82, 2.82, 2.82, 2.82, 2.82, 2.82, 2.82, 2.82, 2.82, 2.82, 2.82, 2.82]}, "next_atom_beyond_those_A": 3.99, "Voronoi_volume_A3": 15.9}, "nearest_atom_to_that_site_now_A": 2.65, "Ru_to_that_A": 2.97, "over_the_lowest_form_eV": {"r²SCAN": 0.08}}, {"form": "D", "Ru": {"neighbours_A": {"Al": [2.74, 2.74, 2.74, 2.74, 2.75, 2.75, 2.75, 2.75, 2.76, 2.76, 2.76, 2.76]}, "next_atom_beyond_those_A": 4.01, "Voronoi_volume_A3": 14.7, "from_the_nearest_Al_site_A": 0.01}, "emptiest_Al_site_before_it_was_emptied": {"neighbours_A": {"Al": [2.82, 2.82, 2.82, 2.82, 2.82, 2.82, 2.82, 2.82, 2.82, 2.82, 2.82, 2.82]}, "next_atom_beyond_those_A": 3.99, "Voronoi_volume_A3": 15.9}, "nearest_atom_to_that_site_now_A": 2.76, "Ru_to_that_A": 6.32, "over_the_lowest_form_eV": {"r²SCAN": 0.08}}], "lowest_form_over_the_lowest_state_of_Ru_here_eV": {"r²SCAN": 0.71, "PBEsol": 0.74, "RPBE": 0.62}, "main_hops": [{"hop": 1, "between_forms": ["C", "C"], "atoms_that_move_A": [["Ru", 3.12]], "Ru_at_the_top": {"neighbours_A": {"Al": [2.4, 2.4, 2.51, 2.51, 2.63, 2.64]}, "next_atom_beyond_those_A": 3.45, "Voronoi_volume_A3": 17.9}, "top_over_its_two_ends_eV": {"r²SCAN": [2.05, 2.05]}, "top_over_the_lowest_form_eV": {"r²SCAN": 2.13}}], "lowest_route_in_any_direction": {"hops_in_a_repeat": 4, "repeat_A": 2.83, "highest_hop": 1, "migration_barrier_eV": {"r²SCAN": 2.13, "PBEsol": 1.92, "RPBE": 1.76}}}, {"defect": "Ru as an interstitial, or on a site beside an interstitial Al atom", "searched": {"PET-MAD": {"starts": 69, "forms": 7, "paths": 251}, "r²SCAN": {"forms": 1, "paths": 4, "further_tops_looked_at": 15}}, "forms": [{"form": "A", "Ru": {"neighbours_A": {"Al": [2.31, 2.39, 2.39, 2.39, 2.4, 2.57, 2.89, 2.89, 2.89, 2.9]}, "next_atom_beyond_those_A": 3.95, "Voronoi_volume_A3": 12.6, "from_the_nearest_Al_site_A": 1.39}, "host_atoms_well_off_their_sites": 1, "over_the_lowest_form_eV": {"r²SCAN": 0.0}}], "lowest_form_over_the_lowest_state_of_Ru_here_eV": {"r²SCAN": 2.21, "PBEsol": 1.76, "RPBE": 1.64}, "main_hops": [{"hop": 1, "between_forms": ["A", "A"], "atoms_that_move_A": [["Ru", 2.95], ["Al", 0.93], ["Al", 0.91]], "Ru_at_the_top": {"neighbours_A": {"Al": [2.25, 2.25, 2.51, 2.51, 2.51, 2.52]}, "next_atom_beyond_those_A": 2.91, "Voronoi_volume_A3": 12.9}, "top_over_its_two_ends_eV": {"r²SCAN": [1.32, 1.32]}, "top_over_the_lowest_form_eV": {"r²SCAN": 1.32}}], "lowest_route_in_any_direction": {"hops_in_a_repeat": 2, "repeat_A": 2.83, "highest_hop": 1, "migration_barrier_eV": {"r²SCAN": 1.32, "PBEsol": 1.28, "RPBE": 1.23}}}], "at_the_boundary": [{"defect": "Ru on a site", "searched": {"PET-MAD": {"starts": 20, "forms": 4}, "r²SCAN": {"forms": 4}}, "forms": [{"form": "A", "Ru": {"height_A": 3.68, "neighbours_A": {"Al": [2.7, 2.7, 2.75, 2.75, 2.76, 2.76, 2.76, 2.76, 2.76, 2.77, 2.77, 2.8]}, "next_atom_beyond_those_A": 4.03, "Voronoi_volume_A3": 14.8, "from_the_nearest_Al_site_A": 0.03}, "over_the_lowest_form_eV": {"r²SCAN": 0.0}}, {"form": "B", "Ru": {"height_A": 2.49, "neighbours_A": {"Al": [2.71, 2.71, 2.74, 2.74, 2.75, 2.75, 2.76, 2.78, 2.78, 2.78, 2.79, 2.8]}, "next_atom_beyond_those_A": 4.03, "Voronoi_volume_A3": 14.8, "from_the_nearest_Al_site_A": 0.03}, "over_the_lowest_form_eV": {"r²SCAN": 0.01}}], "lowest_form_over_the_lowest_state_of_Ru_here_eV": {"r²SCAN": 0.0, "PBEsol": 0.0, "RPBE": 0.0}}, {"defect": "Ru in place of Al, with one Al vacancy", "searched": {"PET-MAD": {"starts": 103, "forms": 77, "paths": 66}, "r²SCAN": {"forms": 10, "paths": 4, "further_tops_looked_at": 1}}, "forms": [{"form": "A", "Ru": {"height_A": 0.01, "neighbours_A": {"Al": [2.59, 2.64, 2.64, 2.64, 2.65, 2.74, 2.75, 2.79, 2.79, 2.8, 2.81]}, "next_atom_beyond_those_A": 3.98, "Voronoi_volume_A3": 14.5, "from_the_nearest_Al_site_A": 0.34}, "emptiest_Al_site_before_it_was_emptied": {"height_A": 1.34, "neighbours_A": {"Al": [2.67, 2.79, 2.8, 2.8, 2.8, 2.8, 2.82, 2.82, 2.87, 2.9, 2.9]}, "next_atom_beyond_those_A": 3.89, "Voronoi_volume_A3": 16.5}, "nearest_atom_to_that_site_now_A": 1.85, "Ru_to_that_A": 3.17, "host_atoms_well_off_their_sites": 1, "over_the_lowest_form_eV": {"r²SCAN": 0.0}}, {"form": "B", "Ru": {"height_A": 2.44, "neighbours_A": {"Al": [2.7, 2.71, 2.71, 2.74, 2.74, 2.74, 2.75, 2.79, 2.8, 2.8, 2.81, 2.84]}, "next_atom_beyond_those_A": 4.03, "Voronoi_volume_A3": 14.9, "from_the_nearest_Al_site_A": 0.07, "Bader_charge_e": -3.04}, "emptiest_Al_site_before_it_was_emptied": {"height_A": 1.34, "neighbours_A": {"Al": [2.67, 2.79, 2.8, 2.8, 2.8, 2.8, 2.82, 2.82, 2.87, 2.9, 2.9]}, "next_atom_beyond_those_A": 3.89, "Voronoi_volume_A3": 16.5}, "nearest_atom_to_that_site_now_A": 2.47, "Ru_to_that_A": 3.9, "over_the_lowest_form_eV": {"r²SCAN": 0.02}}, {"form": "C", "Ru": {"height_A": 2.45, "neighbours_A": {"Al": [2.7, 2.74, 2.75, 2.75, 2.75, 2.76, 2.76, 2.76, 2.79, 2.79, 2.79, 2.8]}, "next_atom_beyond_those_A": 4.01, "Voronoi_volume_A3": 14.9, "from_the_nearest_Al_site_A": 0.04, "Bader_charge_e": -2.97}, "emptiest_Al_site_before_it_was_emptied": {"height_A": 1.34, "neighbours_A": {"Al": [2.67, 2.79, 2.8, 2.8, 2.8, 2.8, 2.82, 2.82, 2.87, 2.9, 2.9]}, "next_atom_beyond_those_A": 3.89, "Voronoi_volume_A3": 16.5}, "nearest_atom_to_that_site_now_A": 2.6, "Ru_to_that_A": 4.55, "over_the_lowest_form_eV": {"r²SCAN": 0.18}}, {"form": "D", "Ru": {"height_A": 1.39, "neighbours_A": {"Al": [2.59, 2.6, 2.61, 2.64, 2.64, 2.65, 2.66, 2.7, 2.76, 2.81]}, "next_atom_beyond_those_A": 3.82, "Voronoi_volume_A3": 14.6, "from_the_nearest_Al_site_A": 0.26}, "emptiest_Al_site_before_it_was_emptied": {"height_A": 2.47, "neighbours_A": {"Al": [2.79, 2.8, 2.8, 2.82, 2.82, 2.84, 2.84, 2.84, 2.84, 2.85, 2.87, 2.87]}, "next_atom_beyond_those_A": 3.97, "Voronoi_volume_A3": 16.1}, "nearest_atom_to_that_site_now_A": 2.47, "Ru_to_that_A": 3.01, "over_the_lowest_form_eV": {"r²SCAN": 0.2}}, {"form": "E", "Ru": {"height_A": 1.43, "neighbours_A": {"Al": [2.6, 2.61, 2.61, 2.62, 2.65, 2.67, 2.7, 2.74, 2.75, 2.9]}, "next_atom_beyond_those_A": 3.86, "Voronoi_volume_A3": 15.3, "from_the_nearest_Al_site_A": 0.18}, "emptiest_Al_site_before_it_was_emptied": {"height_A": 1.34, "neighbours_A": {"Al": [2.67, 2.79, 2.8, 2.8, 2.8, 2.8, 2.82, 2.82, 2.87, 2.9, 2.9]}, "next_atom_beyond_those_A": 3.89, "Voronoi_volume_A3": 16.5}, "nearest_atom_to_that_site_now_A": 2.51, "Ru_to_that_A": 2.95, "over_the_lowest_form_eV": {"r²SCAN": 0.23}}], "main_hops": [{"hop": 1, "between_forms": ["E", "E"], "atoms_that_move_A": [["Ru", 3.06]], "Ru_at_the_top": {"height_A": 0.98, "neighbours_A": {"Al": [2.49, 2.51, 2.54, 2.66, 2.67, 2.7, 2.84, 3.1]}, "next_atom_beyond_those_A": 3.21, "Voronoi_volume_A3": 17.1}, "top_over_its_two_ends_eV": {"r²SCAN": [0.97, 0.97]}, "top_over_the_lowest_form_eV": {"r²SCAN": 1.2}}, {"hop": 2, "between_forms": ["D", "C"], "atoms_that_move_A": [["Ru", 2.97], ["Al", 2.47]], "Ru_at_the_top": {"height_A": 1.11, "neighbours_A": {"Al": [2.41, 2.44, 2.47, 2.48, 2.62, 2.62, 2.74, 2.75, 2.75]}, "next_atom_beyond_those_A": 3.78, "Voronoi_volume_A3": 14.0}, "top_over_its_two_ends_eV": {"r²SCAN": [1.58, 1.6]}, "top_over_the_lowest_form_eV": {"r²SCAN": 1.78}}], "lowest_route_along_[1-10]": {"hops_in_a_repeat": 4, "repeat_A": {"[1-10]": 2.82, "[33-2]": 0.0}, "highest_hop": 1, "migration_barrier_eV": {"r²SCAN": 1.2, "PBEsol": 1.14, "RPBE": 1.03}}, "lowest_route_along_[33-2]": {"hops_in_a_repeat": 8, "repeat_A": {"[1-10]": 1.41, "[33-2]": 4.68}, "highest_hop": 2, "migration_barrier_eV": {"r²SCAN": 1.78, "PBEsol": 1.42, "RPBE": 1.3}}}, {"defect": "Ru as an interstitial, or on a site beside an interstitial Al atom", "searched": {"PET-MAD": {"starts": 118, "forms": 36, "paths": 1245}, "r²SCAN": {"forms": 9, "paths": 11, "further_tops_looked_at": 22}}, "forms": [{"form": "A", "Ru": {"height_A": 0.0, "neighbours_A": {"Al": [2.41, 2.41, 2.41, 2.41, 2.44, 2.44, 2.64, 2.64, 2.83]}, "next_atom_beyond_those_A": 4.01, "Voronoi_volume_A3": 12.2, "from_the_nearest_Al_site_A": 2.14}, "over_the_lowest_form_eV": {"r²SCAN": 0.0}}, {"form": "B", "Ru": {"height_A": 1.5, "neighbours_A": {"Al": [2.39, 2.4, 2.45, 2.47, 2.49, 2.69, 2.7, 2.83, 2.84, 2.88]}, "next_atom_beyond_those_A": 3.9, "Voronoi_volume_A3": 13.2, "from_the_nearest_Al_site_A": 1.08}, "Al_atom_farthest_off_a_site": {"height_A": 0.8, "neighbours_A": {"Ru": [2.39], "Al": [2.54, 2.57, 2.6, 2.6, 2.69, 2.72, 2.81, 2.86, 2.91]}, "next_atom_beyond_those_A": 3.61, "Voronoi_volume_A3": 14.2, "from_the_nearest_Al_site_A": 1.37}, "Ru_to_that_A": 2.39, "host_atoms_well_off_their_sites": 1, "over_the_lowest_form_eV": {"r²SCAN": 1.02}}, {"form": "C", "Ru": {"height_A": 1.53, "neighbours_A": {"Al": [2.42, 2.51, 2.58, 2.62, 2.64, 2.69, 2.69, 2.79, 2.85, 2.95, 3.05]}, "next_atom_beyond_those_A": 3.68, "Voronoi_volume_A3": 14.3, "from_the_nearest_Al_site_A": 0.38}, "Al_atom_farthest_off_a_site": {"height_A": 0.02, "neighbours_A": {"Ru": [2.42], "Al": [2.47, 2.49, 2.5, 2.5, 2.51, 2.67, 2.72, 2.99]}, "next_atom_beyond_those_A": 3.68, "Voronoi_volume_A3": 13.3, "from_the_nearest_Al_site_A": 2.07}, "Ru_to_that_A": 2.42, "host_atoms_well_off_their_sites": 1, "over_the_lowest_form_eV": {"r²SCAN": 1.34}}], "main_hops": [{"hop": 1, "between_forms": ["C", "B"], "atoms_that_move_A": [["Al", 0.88]], "Al_at_the_top": {"height_A": 0.28, "neighbours_A": {"Ru": [2.39], "Al": [2.5, 2.5, 2.5, 2.55, 2.56, 2.62, 2.91, 2.96]}, "next_atom_beyond_those_A": 3.35, "Voronoi_volume_A3": 13.6}, "top_over_its_two_ends_eV": {"r²SCAN": [0.01, 0.33]}, "top_over_the_lowest_form_eV": {"r²SCAN": 1.35}}, {"hop": 2, "between_forms": ["B", "B"], "atoms_that_move_A": [["Ru", 1.49], ["Al", 1.21], ["Al", 1.21]], "Ru_at_the_top": {"height_A": 1.1, "neighbours_A": {"Al": [2.39, 2.39, 2.41, 2.59, 2.6, 2.62, 2.73, 2.75, 2.77]}, "next_atom_beyond_those_A": 3.5, "Voronoi_volume_A3": 13.8}, "top_over_its_two_ends_eV": {"r²SCAN": [0.38, 0.38]}, "top_over_the_lowest_form_eV": {"r²SCAN": 1.4}}, {"hop": 3, "between_forms": ["C", "C"], "atoms_that_move_A": [["Al", 1.9], ["Al", 1.9]], "Al_at_the_top": {"height_A": 0.99, "neighbours_A": {"Al": [2.47, 2.5, 2.64, 2.73, 2.75, 2.81, 2.91], "Ru": [2.68]}, "next_atom_beyond_those_A": 3.13, "Voronoi_volume_A3": 15.8}, "top_over_its_two_ends_eV": {"r²SCAN": [0.14, 0.14]}, "top_over_the_lowest_form_eV": {"r²SCAN": 1.48}}, {"hop": 4, "between_forms": ["A", "B"], "atoms_that_move_A": [["Ru", 3.36], ["Al", 1.33]], "Ru_at_the_top": {"height_A": 0.42, "neighbours_A": {"Al": [2.33, 2.37, 2.44, 2.62, 2.62, 2.7, 2.79]}, "next_atom_beyond_those_A": 2.96, "Voronoi_volume_A3": 13.9}, "top_over_its_two_ends_eV": {"r²SCAN": [2.04, 1.02]}, "top_over_the_lowest_form_eV": {"r²SCAN": 2.04}}], "lowest_route_along_[1-10]": {"hops_in_a_repeat": 4, "repeat_A": {"[1-10]": 2.82, "[33-2]": 0.0}, "highest_hop": 3, "migration_barrier_eV": {"r²SCAN": 1.48, "PBEsol": 1.36, "RPBE": 1.31}}, "lowest_route_along_[33-2]": {"hops_in_a_repeat": 2, "repeat_A": {"[1-10]": 1.41, "[33-2]": 4.68}, "highest_hop": 4, "migration_barrier_eV": {"r²SCAN": 2.04, "PBEsol": 1.84, "RPBE": 1.75}}}], "result": {"in the perfect crystal": {"carried_in_r²SCAN_by": "Ru in place of Al, with one Al vacancy", "activation_energy_eV": {"r²SCAN": 2.84, "PBEsol": 2.66, "RPBE": 2.39}}, "along [1-10]": {"carried_in_r²SCAN_by": "Ru in place of Al, with one Al vacancy", "activation_energy_eV": {"r²SCAN": 1.76, "PBEsol": 1.59, "RPBE": 1.51}}, "along [33-2]": {"carried_in_r²SCAN_by": "Ru in place of Al, with one Al vacancy", "activation_energy_eV": {"r²SCAN": 2.34, "PBEsol": 1.99, "RPBE": 1.79}}, "segregation_energy_eV_negative_if_bound": {"r²SCAN": 0.09, "PBEsol": 0.09, "RPBE": 0.08}, "easiest_top_over_the_lowest_state_in_the_perfect_crystal_eV": {"r²SCAN": 1.85, "PBEsol": 1.67, "RPBE": 1.58}, "easiest_direction_less_the_perfect_crystal_eV": {"r²SCAN": -1.08, "PBEsol": -1.07, "RPBE": -0.88}, "agreement": "The methods agree on the sign. In r²SCAN, PBEsol and RPBE the activation energy is lower along the boundary. They span 0.20 eV, or 19% of the largest.", "with_the_segregation_energy_counted": {"about": "That difference plus the segregation energy is the change in the activation energy of the flux of Ru, while it's dilute and in equilibrium with the perfect crystal. A strongly bound one soon fills its sites, and then gains less.", "easiest_direction_less_the_perfect_crystal_eV": {"r²SCAN": -0.99, "PBEsol": -0.99, "RPBE": -0.8}, "agreement": "The methods agree on the sign. In r²SCAN, PBEsol and RPBE that flux has a lower activation energy along the boundary. They span 0.19 eV, or 19% of the largest."}, "log10_rates": {"about": "The common logarithm of (kT/h) exp(−E/kT), per second, with that activation energy as E. The prefactor is assumed, and entropies and correlation are left out, so it may be off by a few powers of ten.", "at_100_C": {"easiest direction": {"r²SCAN": -10.9, "PBEsol": -8.6, "RPBE": -7.5, "spread": 3.4}, "perfect crystal": {"r²SCAN": -25.5, "PBEsol": -23.0, "RPBE": -19.4, "spread": 6.1}}, "at_400_C": {"easiest direction": {"r²SCAN": -0.0, "PBEsol": 1.2, "RPBE": 1.8, "spread": 1.8}, "perfect crystal": {"r²SCAN": -8.1, "PBEsol": -6.8, "RPBE": -4.7, "spread": 3.4}}}}, "structures": {"of": "Ru in place of Al, with one Al vacancy, at the boundary, relaxed in r²SCAN", "cell_A": [[9.8863, 4.6841, 0.0], [0.0, 9.3683, 0.0], [0.0, 0.0, 26.8784]], "boundary_at_z_A": 13.44, "symbols": "Al Al Al Al Al Al Al Al Al Al Al Al Al Al Al Al Al Al Al Al Al Al Al Al Al Al Al Al Al Al Al Al Al Al Al Al Al Al Al Al Al Al Al Al Al Al Al Al Al Al Al Al Al Al Al Al Al Al Al Al Al Al Al Al Al Al Al Al Al Al Al Al Al Al Al Al Al Al Al Al Al Al Al Al Al Al Al Al Al Al Al Al Al Al Al Al Al Al Al Al Al Al Al Al Al Al Al Al Al Al Al Al Al Al Al Al Al Al Al Al Al Al Al Al Al Al Al Al Al Al Al Al Al Al Al Al Al Al Al Al Al Al Al Al Al Al Al Al Al Al Al Al Ru", "lowest_form_A": [[2.12, 2.37, 0.0], [0.71, 0.22, 1.34], [0.71, 0.22, 25.54], [3.53, 7.05, 0.0], [2.12, 4.9, 1.34], [2.12, 4.9, 25.54], [4.94, 11.73, 0.0], [3.53, 9.59, 1.34], [3.53, 9.59, 25.54], [6.36, 7.05, 0.0], [4.94, 4.9, 1.34], [4.94, 4.9, 25.54], [7.77, 11.73, 0.0], [6.36, 9.59, 1.34], [6.36, 9.59, 25.54], [9.18, 7.05, 0.0], [7.77, 4.9, 1.34], [7.77, 4.9, 25.54], [10.59, 11.73, 0.0], [9.18, 9.59, 1.34], [9.18, 9.59, 25.54], [3.53, 2.76, 2.48], [2.12, 0.64, 3.73], [2.12, 3.18, 4.92], [0.71, 1.06, 6.14], [3.53, 3.6, 7.33], [2.13, 1.49, 8.62], [2.12, 4.06, 9.71], [0.79, 1.86, 11.13], [3.5, 4.45, 12.09], [3.51, 4.48, 14.77], [0.77, 1.9, 15.8], [2.12, 4.08, 17.17], [2.12, 1.51, 18.26], [3.54, 3.62, 19.55], [0.71, 1.07, 20.73], [2.12, 3.2, 21.96], [2.12, 0.64, 23.15], [3.53, 2.77, 24.4], [4.94, 7.46, 2.48], [3.53, 5.32, 3.73], [3.53, 7.87, 4.92], [2.12, 5.74, 6.14], [4.93, 8.3, 7.35], [3.53, 6.17, 8.56], [3.51, 8.73, 9.81], [2.12, 6.62, 10.99], [4.92, 9.11, 12.11], [3.52, 7.02, 13.43], [4.93, 9.12, 14.76], [2.12, 6.65, 15.87], [3.5, 8.75, 17.06], [3.54, 6.19, 18.32], [4.94, 8.31, 19.52], [2.13, 5.76, 20.74], [3.54, 7.88, 21.96], [3.53, 5.33, 23.15], [4.94, 7.45, 24.4], [6.36, 12.13, 2.47], [4.94, 10.01, 3.73], [4.94, 12.55, 4.92], [3.53, 10.42, 6.15], [6.36, 12.97, 7.34], [4.94, 10.84, 8.57], [4.9, 13.35, 9.76], [3.45, 11.22, 11.13], [6.34, 13.81, 12.11], [4.84, 11.65, 13.44], [6.35, 13.82, 14.76], [3.46, 11.28, 15.78], [4.92, 13.39, 17.11], [4.94, 10.85, 18.3], [6.37, 12.98, 19.54], [3.53, 10.44, 20.73], [4.94, 12.56, 21.96], [4.94, 10.01, 23.14], [6.36, 12.14, 24.4], [7.77, 7.45, 2.48], [6.36, 5.32, 3.73], [6.36, 7.87, 4.92], [4.95, 5.74, 6.15], [7.76, 8.28, 7.34], [6.35, 6.15, 8.56], [6.38, 8.7, 9.75], [4.94, 6.59, 10.98], [7.78, 9.13, 12.12], [6.39, 6.99, 13.44], [7.8, 9.14, 14.76], [4.95, 6.6, 15.89], [6.38, 8.72, 17.12], [6.36, 6.18, 18.31], [7.77, 8.3, 19.54], [4.95, 5.75, 20.73], [6.36, 7.88, 21.96], [6.35, 5.33, 23.15], [7.77, 7.45, 24.4], [9.18, 12.14, 2.48], [7.76, 10.01, 3.73], [7.77, 12.56, 4.92], [6.35, 10.42, 6.15], [9.19, 12.98, 7.35], [7.77, 10.83, 8.56], [7.75, 13.38, 9.75], [6.32, 11.26, 11.01], [9.2, 13.8, 12.11], [7.75, 11.68, 13.43], [9.21, 13.8, 14.76], [6.33, 11.27, 15.87], [7.76, 13.4, 17.12], [7.78, 10.86, 18.31], [9.2, 12.99, 19.52], [6.35, 10.44, 20.73], [7.77, 12.56, 21.96], [7.77, 10.01, 23.15], [9.18, 12.14, 24.4], [10.59, 7.45, 2.47], [9.18, 5.32, 3.73], [9.18, 7.87, 4.91], [7.78, 5.74, 6.15], [10.6, 8.29, 7.33], [9.19, 6.15, 8.57], [9.22, 8.67, 9.77], [7.8, 6.57, 11.01], [10.62, 9.14, 12.1], [9.29, 6.96, 13.45], [10.63, 9.16, 14.77], [7.81, 6.59, 15.87], [9.22, 8.7, 17.12], [9.2, 6.17, 18.3], [10.6, 8.3, 19.55], [7.77, 5.75, 20.73], [9.18, 7.88, 21.96], [9.18, 5.33, 23.14], [10.59, 7.45, 24.4], [12.0, 12.14, 2.48], [10.59, 10.01, 3.72], [10.59, 12.56, 4.92], [9.18, 10.42, 6.15], [12.01, 12.99, 7.36], [10.59, 10.85, 8.56], [10.62, 13.41, 9.8], [9.18, 11.27, 10.98], [10.61, 11.71, 13.43], [12.01, 14.16, 13.93], [9.18, 11.29, 15.88], [10.63, 13.44, 17.06], [10.6, 10.88, 18.32], [12.01, 13.0, 19.52], [9.18, 10.43, 20.73], [10.59, 12.56, 21.96], [10.59, 10.01, 23.15], [12.0, 12.14, 24.4], [2.13, 2.66, 13.45]], "top_of_the_easiest_route_A": [[2.12, 2.37, 0.0], [0.71, 0.22, 1.34], [0.71, 0.22, 25.54], [3.53, 7.05, 0.0], [2.12, 4.9, 1.34], [2.12, 4.9, 25.54], [4.94, 11.73, 0.0], [3.53, 9.59, 1.34], [3.53, 9.59, 25.54], [6.36, 7.05, 0.0], [4.94, 4.9, 1.34], [4.94, 4.9, 25.54], [7.77, 11.73, 0.0], [6.36, 9.59, 1.34], [6.36, 9.59, 25.54], [9.18, 7.05, 0.0], [7.77, 4.9, 1.34], [7.77, 4.9, 25.54], [10.59, 11.73, 0.0], [9.18, 9.59, 1.34], [9.18, 9.59, 25.54], [3.55, 2.77, 2.48], [2.15, 0.66, 3.72], [2.18, 3.2, 4.92], [0.77, 1.08, 6.14], [3.64, 3.65, 7.37], [2.21, 1.52, 8.57], [2.26, 4.08, 9.73], [0.81, 1.94, 11.0], [2.04, 2.18, 13.48], [3.31, 4.42, 14.63], [0.57, 1.86, 15.89], [2.02, 4.0, 17.11], [2.04, 1.47, 18.31], [3.46, 3.6, 19.52], [0.64, 1.04, 20.73], [2.07, 3.18, 21.95], [2.08, 0.64, 23.14], [3.51, 2.76, 24.4], [4.97, 7.46, 2.48], [3.56, 5.33, 3.73], [3.58, 7.9, 4.91], [2.18, 5.76, 6.14], [5.03, 8.34, 7.33], [3.63, 6.22, 8.52], [3.64, 8.76, 9.75], [2.33, 6.54, 11.0], [5.09, 9.23, 12.08], [3.48, 6.95, 13.45], [4.81, 9.08, 14.72], [2.03, 6.55, 15.89], [3.44, 8.7, 17.14], [3.45, 6.14, 18.33], [4.87, 8.28, 19.55], [2.06, 5.73, 20.73], [3.48, 7.86, 21.97], [3.5, 5.32, 23.14], [4.92, 7.45, 24.4], [6.38, 12.14, 2.48], [4.97, 10.03, 3.72], [5.0, 12.57, 4.92], [3.6, 10.46, 6.15], [6.43, 13.01, 7.36], [5.03, 10.92, 8.63], [5.07, 13.51, 9.95], [3.6, 11.44, 11.06], [4.9, 11.7, 13.4], [6.16, 13.8, 14.46], [3.44, 11.26, 15.86], [4.85, 13.4, 17.02], [4.87, 10.85, 18.28], [6.27, 12.96, 19.52], [3.47, 10.42, 20.72], [4.89, 12.55, 21.96], [4.91, 10.0, 23.15], [6.33, 12.13, 24.4], [7.79, 7.46, 2.48], [6.39, 5.33, 3.73], [6.41, 7.9, 4.92], [5.01, 5.77, 6.13], [7.86, 8.32, 7.34], [6.45, 6.19, 8.54], [6.49, 8.78, 9.74], [5.07, 6.68, 10.89], [7.96, 9.14, 12.1], [6.24, 6.86, 13.31], [7.63, 9.09, 14.73], [4.84, 6.57, 15.91], [6.25, 8.7, 17.12], [6.27, 6.15, 18.31], [7.69, 8.28, 19.54], [4.89, 5.73, 20.73], [6.31, 7.86, 21.97], [6.32, 5.32, 23.15], [7.74, 7.45, 24.4], [9.2, 12.14, 2.48], [7.8, 10.02, 3.73], [7.82, 12.58, 4.92], [6.42, 10.46, 6.15], [9.25, 13.01, 7.34], [7.86, 10.88, 8.56], [7.87, 13.43, 9.78], [6.48, 11.37, 11.01], [9.26, 13.82, 12.1], [7.76, 11.63, 13.42], [9.02, 13.77, 14.73], [6.26, 11.28, 15.83], [7.65, 13.37, 17.1], [7.68, 10.83, 18.3], [9.1, 12.96, 19.53], [6.3, 10.42, 20.73], [7.72, 12.55, 21.96], [7.73, 10.0, 23.15], [9.16, 12.13, 24.41], [10.62, 7.46, 2.47], [9.21, 5.34, 3.72], [9.23, 7.89, 4.91], [7.83, 5.76, 6.14], [10.69, 8.32, 7.34], [9.28, 6.19, 8.55], [9.32, 8.73, 9.76], [7.87, 6.59, 10.96], [11.01, 9.14, 12.18], [9.1, 6.94, 13.43], [10.44, 9.09, 14.75], [7.61, 6.53, 15.82], [9.06, 8.68, 17.13], [9.09, 6.15, 18.31], [10.52, 8.28, 19.54], [7.71, 5.73, 20.74], [9.13, 7.86, 21.96], [9.14, 5.32, 23.15], [10.57, 7.45, 24.4], [12.03, 12.14, 2.48], [10.62, 10.02, 3.72], [10.64, 12.58, 4.92], [9.24, 10.46, 6.15], [12.08, 13.01, 7.33], [10.69, 10.88, 8.56], [10.71, 13.41, 9.74], [9.32, 11.27, 10.99], [12.12, 13.8, 12.11], [10.57, 11.66, 13.44], [11.87, 13.78, 14.77], [9.09, 11.23, 15.88], [10.49, 13.37, 17.14], [10.51, 10.82, 18.31], [11.93, 12.96, 19.55], [9.12, 10.41, 20.73], [10.54, 12.54, 21.96], [10.56, 10.0, 23.15], [11.98, 12.13, 24.4], [4.46, 4.83, 12.46]]}, "notes_on_the_results": {"doubts": ["For Ru as an interstitial, or on a site beside an interstitial Al atom, at the boundary: in this narrow cell it can travel through its periodic image, by a closed row of displaced atoms or by leaving a part of itself behind, which is no lone defect's route. Such forms, and the hops whose proposed paths do so, were set aside. ", "For Ru as an interstitial, or on a site beside an interstitial Al atom, at the boundary: at its highest point along [33-2] the two sides have sheared by 0.5 Å, which one defect couldn't do to a wide boundary, so that barrier may depend on the cell's width."]}, "run_times": ["search for forms and paths on the learned potential PET-MAD, 37 runs (107 to 155 atoms): 1 to 5,681 s each on 8 vCPUs (AMD EPYC 9755).", "search for forms and paths on the learned potential PET-MAD, 3 runs (153 to 155 atoms): 2,031 to 11,751 s each on 16 vCPUs (AMD EPYC 9755).", "force constants on the learned potential PET-MAD, from which DFT's optimiser starts, 17 runs (153 to 155 atoms): 64 to 407 s each on 8 vCPUs (AMD EPYC 9755).", "r²SCAN relaxations of forms, paths and saddles in the DFT code, 25 runs (153 to 155 atoms): 8 to 72 s each on one H100.", "r²SCAN single point, with a search for lower electronic states, in the DFT code, 24 runs (107 to 155 atoms): 15 to 33 s each on one H100.", "PBEsol stresses of the perfect crystal, for its lattice, in the DFT code (1 atoms): 4 s on 16 vCPUs (AMD EPYC).", "PBEsol single point, with a search for lower electronic states, in the DFT code, 16 runs (107 to 155 atoms): 13 to 26 s each on one H100.", "RPBE stresses of the perfect crystal, for its lattice, in the DFT code (1 atoms): 4 s on 16 vCPUs (AMD EPYC).", "RPBE single point, with a search for lower electronic states, in the DFT code, 16 runs (107 to 155 atoms): 12 to 22 s each on one H100.", "r²SCAN single point, with a search for lower electronic states, in the DFT code (154 atoms): 311 s on 16 vCPUs (Intel Xeon).", "r²SCAN relaxations of forms, paths and saddles in the DFT code, 17 runs (107 to 109 atoms): 55 to 2,113 s each on 8 vCPUs (AMD EPYC 9755).", "r²SCAN single point, with a search for lower electronic states, in the DFT code (108 atoms): 103 s on 8 vCPUs (AMD EPYC).", "PBEsol single point, with a search for lower electronic states, in the DFT code (108 atoms): 45 s on 8 vCPUs (AMD EPYC).", "RPBE single point, with a search for lower electronic states, in the DFT code (108 atoms): 45 s on 8 vCPUs (AMD EPYC)."]}